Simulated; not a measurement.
{"formula": "La2Mg3Pd2Al", "space_group": "Cm", "property": "electric field gradients and quadrupole couplings", "method": {"name": "r²SCAN", "program": "our DFT code", "known_error": "In our tests on 74 crystals, 83 quadrupole couplings of various elements lay typically 10% from the measured ones, and within 25% four times in five, though small ones can be far off."}, "notes": ["The gradients are for atoms at rest. Vzz is the tensor's principal value of largest size. A coupling is the size of eQVzz/h, for the isotope's tabulated quadrupole moment Q (Stone, IAEA, INDC(NDS)-0833, 2021). A site's number counts its element's sites in the structure's order."], "caution": "Some of these results are doubtful; see the notes after them.", "structure": {"cell": {"a": 10.323, "b": 4.452, "c": 7.979, "beta": 90.68}, "sites": [["La", "2a", 0, 0, 0], ["La", "2a", 0.118, 0, 0.5148], ["Mg", "2a", 0.4022, 0, 0.3056], ["Mg", "2a", 0.404, 0, 0.6989], ["Mg", "2a", 0.7132, 0, 0.1957], ["Pd", "2a", 0.2719, 0, 0.9875], ["Pd", "2a", 0.8337, 0, 0.5163], ["Al", "2a", 0.7145, 0, 0.8103]], "relaxed_in": "r²SCAN", "starting_structure": "a calculated one from the Open Quantum Materials Database"}, "values": {"sites": {"La1": {"Vzz_1e21_V_per_m2": 6.51, "asymmetry": 0.15, "isotope": "139La", "quadrupole_coupling_size_MHz": 32.4, "highest_NQR_line_MHz": 6.93}, "La2": {"Vzz_1e21_V_per_m2": 6.79, "asymmetry": 0.61, "isotope": "139La", "quadrupole_coupling_size_MHz": 33.8, "highest_NQR_line_MHz": 6.96}, "Mg1": {"Vzz_1e21_V_per_m2": -0.74, "asymmetry": 0.47, "isotope": "25Mg", "quadrupole_coupling_size_MHz": 3.54, "highest_NQR_line_MHz": 1.02}, "Mg2": {"Vzz_1e21_V_per_m2": 0.76, "asymmetry": 0.73, "isotope": "25Mg", "quadrupole_coupling_size_MHz": 3.65, "highest_NQR_line_MHz": 1.01}, "Mg3": {"Vzz_1e21_V_per_m2": 0.53, "asymmetry": 0.9, "isotope": "25Mg", "quadrupole_coupling_size_MHz": 2.55, "highest_NQR_line_MHz": 0.686}, "Pd1": {"Vzz_1e21_V_per_m2": 19.1, "asymmetry": 0.05, "isotope": "105Pd", "quadrupole_coupling_size_MHz": 304, "highest_NQR_line_MHz": 91.2}, "Pd2": {"Vzz_1e21_V_per_m2": 12.8, "asymmetry": 0.43, "isotope": "105Pd", "quadrupole_coupling_size_MHz": 204, "highest_NQR_line_MHz": 59.3}, "Al": {"Vzz_1e21_V_per_m2": 1.09, "asymmetry": 0.32, "Vzz_axis": "along a", "isotope": "27Al", "quadrupole_coupling_size_MHz": 3.87, "highest_NQR_line_MHz": 1.14}}}, "ground_state": {"method": "r²SCAN", "program": "our DFT code", "energy_above_hull_meV_per_atom": 3, "magnetic_order": "none"}, "notes_on_the_results": {"notes": ["By Löwdin's projections, Al's p orbital along the axis of Vzz holds 0.91 electrons, and the two across it 0.90 each on average. These counts move charge from anions to cations, so they compare only between sites with like neighbours, and to about 0.03 electron. In our tests an imbalance of under 0.2 electron followed the gradient poorly.", "The gradient at Pd1 and Pd2 is what is left of large parts that cancel. In our repeats of gradients over 0.3 × 10²¹ V/m² that passed our other checks, our DFT code's and VASP's sizes differed by over a quarter at 3 of 36 sites of Pd and 12 of 55 of Pt.", "At La1, La2, Mg1, Mg2, Mg3, Pd1 and Pd2, a coarser mesh of k-points may change the gradient by up to a quarter, or by 0.04 × 10²¹ V/m² where it is small.", "Where the asymmetry is near 1, Vzz's sign and axis say little."]}, "run_times": {"this_property": ["Our DFT code, r²SCAN single point with electric field gradients, 2 runs (8 atoms): 28 s (980 k-points) and 47 s (2,240 k-points) on 16 vCPUs (AMD EPYC).", "Our DFT code, r²SCAN single point (8 atoms, 480 k-points): 19 s on 16 vCPUs (AMD EPYC).", "Together these used 25 vCPU-minutes."]}}